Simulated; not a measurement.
{"formula": "NbCo2", "space_group": "Fd-3m", "property": "lattice thermal conductivity", "of": {"temperature_K": 600}, "method": {"name": "the phonons' Boltzmann equation with three-phonon, four-phonon and isotope scattering but none by electrons or spins, and wave-like tunnelling between branches, on forces from r²SCAN", "program": "The DFT code, phono3py 4.13 and FourPhonon 1.3, with our own scripts for the force constants", "known_error": "In our test on six metals, against the lattice's part in published calculations that have the electrons' scattering, three came within 15% and three were about 2 to 4 times too high, and four carbides and nitrides that we checked for their high values were 4 to 9 times too high."}, "notes": ["The conductivity is a mean over directions, for the perfect lattice as it is at 0 K, whether or not that survives to this temperature.", "The force constants were fitted to the forces in 78 randomly displaced supercells, without the long-range forces of Born charges, which need a gap.", "The forces are those of its ferromagnetic order at 0 K. Heat that the spins carry is left out, and so is their scattering of phonons.", "In r²SCAN the crystal has no gap, or one of under 0.1 eV. Heat that electrons carry, which is most of a good metal's, is left out, and so is their scattering of phonons. In our test, InAs, InSb and black phosphorus, whose calculated gaps are under 0.1 eV, came within 13% of their measured conductivities. Cu, TiC and θ-TaN came within 15% of the lattice's part in published calculations that have that scattering, but W was 4 times as high. Al was about 2 to 3.5 times as high as published even without it.", "The strongest bonds set the cubic forces' share, which says little of a loosely held atom.", "The carriers' medians are weighted by the heat that each mode carries, and that of the free path needn't be the product of the other two. These medians follow whichever modes still carry the heat, so more scattering can raise them.", "Branches are counted from the lowest at each wavevector.", "The phonons' mesh has 2,197 wavevectors, and a listed mode's share of the heat is that of all its equivalent wavevectors together. The modes nearest Γ also stand for the longer waves that the mesh misses, so their shares, and those of the lowest frequencies, depend on the mesh.", "Tunnelling between branches is in the conductivity, and is left out of the shares of the heat and of the medians. Tunnelling isn't calculated again for any figure in grains, with one isotope or without four-phonon scattering.", "The grains' walls are taken to scatter every phonon.", "The heat capacity and the diffusivity too are the vibrations' alone.", "The supercells' electrons are smeared by 0.2 eV, which weakens any anomaly that comes from the Fermi surface.", "Wavevectors q are in the reciprocal axes of the conventional cell.", "The remaining notes are on the crystal's structure and ground state.", "r²SCAN puts the magnetic metals Cr, Fe and Co too low in energy beside many of their compounds, so one that has been made can seem unstable, most of all where that element is among its competing phases.", "r²SCAN can give a metal moments that are too large, or that the real one lacks, and can choose the wrong order."], "values": {"conductivity_W_per_m_K": 8.6, "isotopically_pure_conductivity_W_per_m_K": 8.6, "conductivity_in_100_nm_grains_W_per_m_K": 6.9, "lattice_thermal_diffusivity_mm2_per_s": 2.7, "isochoric_heat_capacity_MJ_per_m3_K": 3.13, "heat_carriers": {"median_free_path_nm": 9.3, "median_speed_km_per_s": 2.2, "median_lifetime_ps": 5.1, "percent_of_heat_capacity_that_carries_half_the_heat": 5.6}, "frequency_below_which_heat_is_carried_cm-1": {"50%": 119, "90%": 220}, "percent_of_heat_by_frequency_cm-1": {"0 to 25": 6, "25 to 50": 13, "50 to 75": 14, "75 to 100": 12, "100 to 125": 7, "125 to 150": 8, "150 to 175": 8, "175 to 200": 11, "200 to 225": 12, "225 to 250": 5, "over 250": 3}, "percent_of_heat_by_branch": {"1": 17, "2": 14, "3": 20, "4": 2, "5": 4, "6": 4, "7 to 18": 38}, "modes_that_carry_the_most_heat": [{"branch": 3, "at": "q = (1/13, 1/13, 1/13)", "equivalent_wavevectors": 8, "frequency_cm-1": 39, "speed_km_per_s": 5.9, "lifetime_ps": 24, "percent_of_heat": 3.5}, {"branch": 3, "at": "q = (3/13, 1/13, 1/13)", "equivalent_wavevectors": 24, "frequency_cm-1": 70, "speed_km_per_s": 5.3, "lifetime_ps": 11, "percent_of_heat": 2.7}, {"branch": 1, "at": "q = (1/13, 1/13, 1/13)", "equivalent_wavevectors": 8, "frequency_cm-1": 18, "speed_km_per_s": 2.7, "lifetime_ps": 81, "percent_of_heat": 2.5}, {"branch": 2, "at": "q = (1/13, 1/13, 1/13)", "equivalent_wavevectors": 8, "frequency_cm-1": 18, "speed_km_per_s": 2.7, "lifetime_ps": 81, "percent_of_heat": 2.5}, {"branch": 3, "at": "q = (2/13, 0, 0)", "equivalent_wavevectors": 6, "frequency_cm-1": 41, "speed_km_per_s": 5.3, "lifetime_ps": 28, "percent_of_heat": 2.3}, {"branch": 3, "at": "q = (2/13, 2/13, 0)", "equivalent_wavevectors": 12, "frequency_cm-1": 61, "speed_km_per_s": 5.5, "lifetime_ps": 14, "percent_of_heat": 2.0}, {"branch": 1, "at": "q = (3/13, 1/13, 1/13)", "equivalent_wavevectors": 24, "frequency_cm-1": 36, "speed_km_per_s": 3.1, "lifetime_ps": 15, "percent_of_heat": 1.3}, {"branch": 3, "at": "q = (3/13, 3/13, 1/13)", "equivalent_wavevectors": 24, "frequency_cm-1": 92, "speed_km_per_s": 4.9, "lifetime_ps": 6.5, "percent_of_heat": 1.2}], "heat_capacity_weighted_anharmonic_linewidth_percent_of_frequency": 1.0, "cubic_forces_at_classical_thermal_displacements_percent_of_harmonic": 16, "four_phonon_percent_of_heat_carrying_phonons_scattering": 9, "tunnelling_percent_of_conductivity": 3}, "structure": {"origin_choice": 2, "cell": {"a": 6.777}, "sites": [["Nb", "8a", 0.125, 0.125, 0.125], ["Co", "16d", 0.5, 0.5, 0.5]], "relaxed_in": "r²SCAN", "starting_structure": "a measured one from the Crystallography Open Database"}, "ground_state": {"method": "r²SCAN", "program": "dft", "energy_above_hull_meV_per_atom": 15, "magnetic_order": "ferromagnetic"}, "notes_on_the_results": {"notes": ["The conductivity would be 11% higher without four-phonon scattering, and 1% higher in the relaxation-time approximation.", "Our own correction for the longest sound waves, which phono3py's mesh samples poorly, gives 6% of the conductivity.", "A separate calculation of its harmonic spectrum, by frozen waves, found no imaginary mode at its own wavevectors."]}, "run_times": {"this_property": ["Drawing of randomly displaced supercells: 1 s on 4 vCPUs (Intel Xeon).", "r²SCAN single point, 82 runs (spin-polarised): from 67 s (18 atoms, 75 k-points) to 8.6 min (30 atoms, 98 k-points) on 16 vCPUs, summing to 4.7 h.", "phono3py and FourPhonon, phonon Boltzmann transport with three-phonon scattering and randomly sampled four-phonon processes, after a fit of force constants to given forces (6 atoms, 2,197 three-phonon q-points): 82 s on 16 vCPUs (Intel Xeon).", "Together these used 75 vCPU-hours."]}}